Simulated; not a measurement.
{"formula": "C20H28CuN10O8", "space_group": "P-1", "property": "magnetic ground state among collinear orders", "method": {"name": "r²SCAN+rVV10", "program": "dft", "known_error": "On insulators without a U in our tests, it told rightly whether a magnet has a net moment or is an antiferromagnet in 124 of 135, missed measured ordered moments by 0.4 μB on average, and gave an order to 9 of 22 that really have none. Its competing phases and elements may have used one too. Put on one zero, their energies agreed within 0.13 meV per atom in nine of ten, but about one magnetic run in fifty ended in another state."}, "notes": ["The moments are spins alone, and a site's is that within a sphere whose radius is about 0.4 of its atom's shortest bond.", "A label such as N1 counts that element's sites, in the structure's order.", "Without a U, the gap in r²SCAN+rVV10 of a compound with moments on an open d shell can be several times too narrow."], "caution": "Some of these results are doubtful; see the notes after them.", "values": {"magnetic_order": "ferromagnetic", "kind_of_order_is_decided_in_this_method": false, "net_moment_μB_per_formula_unit": 1.0, "magnetisation_T": 0.019, "site_moments_μB": {"Cu": 0.67, "N1": 0.05, "N4": 0.05}}, "structure": {"cell": {"a": 8.407, "b": 8.717, "c": 10.203, "alpha": 83.81, "beta": 66.08, "gamma": 61.66}, "sites": [["Cu", "1a", 0, 0, 0], ["C", "2i", 0.0623, 0.0424, 0.691], ["C", "2i", 0.1083, 0.1399, 0.5823], ["C", "2i", 0.1087, 0.2286, 0.7766], ["C", "2i", 0.2062, 0.3762, 0.5539], ["C", "2i", 0.2809, 0.6192, 0.9046], ["C", "2i", 0.4182, 0.3163, 0.5287], ["C", "2i", 0.4011, 0.7353, 0.3276], ["C", "2i", 0.4385, 0.7706, 0.8524], ["C", "2i", 0.4225, 0.402, 0.1825], ["C", "2i", 0.4401, 0.6843, 0.1764], ["O", "2i", 0.1109, 0.3713, 0.085], ["O", "2i", 0.1439, 0.2208, 0.265], ["O", "2i", 0.1985, 0.0936, 0.0678], ["O", "2i", 0.4136, 0.3488, 0.6633], ["N", "2i", 0.062, 0.0999, 0.8115], ["N", "2i", 0.1369, 0.2571, 0.638], ["N", "2i", 0.1511, 0.2289, 0.1389], ["N", "2i", 0.254, 0.7817, 0.9079], ["N", "2i", 0.4752, 0.5044, 0.8511], ["H", "2i", 0.0242, 0.9401, 0.6924], ["H", "2i", 0.1217, 0.1395, 0.4727], ["H", "2i", 0.1235, 0.301, 0.8463], ["H", "2i", 0.1109, 0.5078, 0.6118], ["H", "2i", 0.1675, 0.5801, 0.9378], ["H", "2i", 0.1941, 0.3764, 0.4516], ["H", "2i", 0.2639, 0.4648, 0.2203], ["H", "2i", 0.3046, 0.7493, 0.1587], ["H", "2i", 0.2975, 0.6951, 0.4091], ["H", "2i", 0.3354, 0.8783, 0.344], ["H", "2i", 0.4574, 0.8854, 0.8468], ["H", "2i", 0.4541, 0.2769, 0.9011], ["H", "2i", 0.4794, 0.3891, 0.447], ["H", "2i", 0.5106, 0.1763, 0.4892]], "relaxed_in": "r²SCAN+rVV10", "starting_structure": "a measured one from the Crystallography Open Database"}, "ground_state": {"method": "r²SCAN+rVV10", "program": "dft", "energy_above_hull_meV_per_atom": 336}, "notes_on_the_results": {"notes": ["Its volume ends 6% smaller than in the measured structure from which it began. The calculation leaves out thermal and zero-point expansion.", "The magnetic order is undecided, since the lowest states are too close to rank with confidence. One of them has opposed spins and no net moment, and the values are for another. The spins lie 8.4 Å or more apart and hardly couple, so they would be paramagnetic at all but the lowest temperatures.", "This is the lowest state found from nine collinear starts. With the full k-points, and relaxed only where that promised a gain, the best other state, in which the share of Cu–Cu pairs that are opposed is none at 8.41 Å, all at 8.72 Å and none at 10.20 Å, lies within 0.1 meV per Cu of it."]}}